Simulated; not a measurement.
{"series": "Ru(dmbd)* (dmbd is 2,3-dimethylbutadiene, C6H10), on the clean faces of conductors", "what_changes": "the face", "about": "These values are gathered from the members' own records, and the series may have further members that aren't given here. A pair of members is compared in the methods that have both. The methods disagree on it if two put it in opposite orders, each by more than any stated margin, and it's otherwise too close to tell if one is within that margin. Signs are counted likewise. A percentage is null where the mean size is within the margin. Agreement between methods doesn't show that they're right.", "quantities": [{"quantity": "the energy of Ru(solid) + 6 CH4(g) → Ru(dmbd)* + 7 H2(g), in eV", "methods_and_checks": ["Plane-wave PAW DFT. rev-vdW-DF2 made the structures and vibrations, from starts that learned potentials proposed, and r²SCAN+rVV10, optB88-vdW and RPBE are single points on those structures. optB88-vdW is close kin to rev-vdW-DF2, so their agreement shows little, and RPBE has no dispersion, so it binds large fragments too weakly. A star marks what is adsorbed. Each fragment is alone in its cell on a clean face, where a film that grows is crowded and rough. Energies are electronic, with no zero-point energy unless they say so. Against 9 binding energies of H, O and small molecules on Ru, Rh and Ir, derived from measurements, the mean absolute error was 0.33 eV (29% of the mean size) in rev-vdW-DF2, 0.49 (43%) in r²SCAN+rVV10, 0.33 (29%) in optB88-vdW and 0.29 (25%) in RPBE. In rev-vdW-DF2, all of them were too strong. RPBE's error is mostly that of NH₃ and two alkanes, which it binds too weakly or not at all. In rev-vdW-DF2, 7 differences between them of over 0.2 eV (0.61 on average) were 25% off, and 100% had the right sign. So rev-vdW-DF2 missed our pass mark (0.2 eV and 25%, with differences under 50% off and 85% right in sign). Trends between faces are barely tested. No measured case had a halogen, a precursor or a large ligand, or was on Mo or a compound. In all 26 whole reactions that were checked against tabulated enthalpies (of metal halides, carbonyls and RuO₄), all four methods put the way from the gaseous precursor to the film too far uphill, by a mean 1.6 to 1.9 eV a molecule (47% to 57% of the mean size). Their spread doesn't show this error, and how it's shared among the steps is unknown."], "members": [{"member": "CsCl-type RuSi(110)", "rev-vdW-DF2": 5.04, "r²SCAN+rVV10": 5.48, "optB88-vdW": 4.92, "RPBE": 6.71}, {"member": "Ru(0001)", "rev-vdW-DF2": 4.76, "r²SCAN+rVV10": 5.17, "optB88-vdW": 4.64, "RPBE": 6.44}, {"member": "Ru(10-11)", "rev-vdW-DF2": 4.1, "r²SCAN+rVV10": 4.44, "optB88-vdW": 4.04, "RPBE": 6.3}, {"member": "Ru(10-15)", "rev-vdW-DF2": 3.25, "r²SCAN+rVV10": 3.5, "optB88-vdW": 3.27, "RPBE": 5.5}, {"member": "RuAl(100)", "rev-vdW-DF2": 4.63, "r²SCAN+rVV10": 5.35, "optB88-vdW": 4.5, "RPBE": 6.06}, {"member": "RuAl(110)", "rev-vdW-DF2": 4.9, "r²SCAN+rVV10": 5.41, "optB88-vdW": 4.8, "RPBE": 6.56}], "agreement": {"margin": 0.05, "all methods but RPBE": {"on_each_member's_sign": {"agree": 6, "disagree": 0}, "on_each_pair's_order": {"agree": 14, "disagree": 1}}, "all methods": {"on_each_member's_sign": {"agree": 6, "disagree": 0}, "on_each_pair's_order": {"agree": 13, "disagree": 2}}, "r²SCAN+rVV10 against rev-vdW-DF2": {"on_each_member's_sign": {"agree": 6, "disagree": 0}, "on_each_pair's_order": {"agree": 14, "disagree": 1}, "mean_difference": 0.445, "mean_absolute_difference_as_percent_of_the_mean_size": 10.0, "mean_absolute_difference_in_changes_between_members_as_percent_of_their_mean_size": 25.2}, "optB88-vdW against rev-vdW-DF2": {"on_each_member's_sign": {"agree": 6, "disagree": 0}, "on_each_pair's_order": {"agree": 15, "disagree": 0}, "mean_difference": -0.085, "mean_absolute_difference_as_percent_of_the_mean_size": 2.1, "mean_absolute_difference_in_changes_between_members_as_percent_of_their_mean_size": 8.3}, "RPBE against rev-vdW-DF2": {"on_each_member's_sign": {"agree": 6, "disagree": 0}, "on_each_pair's_order": {"agree": 14, "disagree": 1}, "mean_difference": 1.82, "mean_absolute_difference_as_percent_of_the_mean_size": 40.8, "mean_absolute_difference_in_changes_between_members_as_percent_of_their_mean_size": 49.9}}}]}